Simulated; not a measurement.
{"formula": "P", "space_group": "P-3m1", "property": "refractive index and optical absorption", "method": {"name": "r²SCAN+rVV10 by independent particles, moved to HSE06's gap, without excitons, local fields, phonons or spin–orbit coupling", "program": "dft", "known_error": "In our tests on 54 crystals with direct gaps over 1.2 eV, it missed the refractive index measured below the gap by 3% on average, while Abbe numbers were about a quarter too high, and absorption near the edge was often only half the measured."}, "notes": ["Local fields would lower the index and the absorption most for light polarised perpendicular to its layers. In our tests on four layered semiconductors, that index less the one within the layers was 0.2 to 0.6 too high, so a large birefringence may be half the real one, and a small one many times too small or of the wrong sign.", "Coordinates of k are in the reciprocal axes of the conventional cell."], "caution": "The crystal's structure or ground state is in some doubt; see the notes after the results.", "structure": {"cell": {"a": 3.27, "c": 4.658}, "sites": [["P", "2d", "1/3", "2/3", 0.1317]], "relaxed_in": "r²SCAN+rVV10", "starting_structure": "a calculated one from the Alexandria database"}, "values": {"refractive_index_at_long_wavelengths": 2.98, "electronic_permittivity": 8.88, "refractive_index_at_589_nm": 3.3, "refractive_index_at_589_nm_by_polarisation": {"across c": 3.54, "along c": 2.75}, "birefringence_at_long_wavelengths": 0.66, "birefringence_at_589_nm": 0.792, "abbe_number": null, "onset_of_direct_absorption_at_1_per_μm_eV": 2.46, "onset_above_band_gap_eV": 1.65, "onset_of_direct_absorption_at_10_per_μm_eV": 2.8, "direct_absorption_at_589_nm_per_μm": 0, "efficiency_of_an_ideal_solar_cell_0.5_μm_thick_by_direct_absorption_percent": 2.8}, "measured": ["Measured on P (white (yellow), I-43m): refractive index 2.144.", "Measured on P (tetragonal red (red P-IV)): refractive index 2.72 (single crystal, in the basal plane).", "Measured on P (hexagonal): refractive index 3.2 (at 589 nm, along c).", "Measured on P (isometric (colorless or yellow), I-43m): refractive index 2.158 (at 486 nm).", "Measured on P (phase not stated): refractive index 3.15 (at 589 nm, along c, uniaxial form).", "Measured on P (white, I-43m): refractive index 2.144 (at 589 nm, 298 K).", "Measured on P (phase not stated): refractive index 2.72 (at 589 nm, in the basal plane, uniaxial form).", "Measured on P (phase not stated): refractive index 3.2 (at 589 nm, along c, uniaxial form, second listing).", "Measured on P (black phosphorus, Cmce): size of the birefringence 0.245 (at 520 nm)."], "ground_state": {"method": "r²SCAN+rVV10", "program": "dft", "energy_above_hull_meV_per_atom": 53, "magnetic_order": "none"}, "notes_on_the_results": {"notes": ["Every transition is moved up by 0.55 eV, which makes the least direct gap 2.46 eV, as in HSE06. The band gap in HSE06 is 0.81 eV, and without phonons nothing is absorbed between the two.", "The transition across r²SCAN+rVV10's least direct gap, at a point near k = (0, 0.23, 0.42), is weak: its Kane energy 2|p|²/m is 0.95 eV, as a mean over polarisations (0.99 across c and 0.86 along c). The first transition at that point whose mean Kane energy is 1 eV or more lies 2.34 eV higher.", "Up to 9 eV, the mean ε₂, smoothed, has peaks of 26 at 4.9 eV and 9.3 at 8.0 eV.", "The mean index rises by 0.4279 from 656 to 486 nm, for an Abbe number of 5.4, which doesn't count, since the crystal absorbs at or near those wavelengths.", "Sunlight (AM1.5G) offers 54.1 mA/cm² above the band gap of 0.81 eV, of which a film 500 nm thick on a mirror, with no reflection at its front, absorbs 6.6 by direct transitions. With only the radiative loss of a perfect absorber with that gap, a film's efficiency would be 2.8%. With so indirect a gap a real film also absorbs with a phonon's help, as silicon does, and could be far more efficient.", "The onsets share the error of HSE06's gap. In our tests on 27 semiconductors to which it gave under 1 eV, HSE06 missed the measured gap by 0.2 eV on average.", "The remaining notes are on the crystal's structure and ground state.", "The crystal lies 53 meV per atom above another structure of this formula, in space group P2/c.", "In r²SCAN+rVV10, a gap as narrow as this crystal's is often half the real one, or less."]}, "run_times": {"this_property": ["HSE06 single point with band energies (2 atoms, 384 k-points, bands at 3 k-points): 7 s on 16 vCPUs (AMD EPYC).", "r²SCAN+rVV10 single point with independent-particle optics, 2 runs (2 atoms, 972 k-points): 4 s (1 k-point for the optics, 5 empty bands) and 12 s (10 empty bands) on 4 vCPUs (AMD EPYC).", "Together these used 2.9 vCPU-minutes."]}}